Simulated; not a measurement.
{"formula": "LiAlP2S6", "space_group": "C2/c", "property": "electric field gradients and quadrupole couplings", "method": {"name": "r²SCAN+rVV10", "program": "dft", "known_error": "In our tests on 74 crystals, 83 quadrupole couplings of various elements lay typically 10% from the measured ones, and within 25% four times in five, though small ones can be far off."}, "notes": ["The gradients are for atoms at rest. Vzz is the tensor's principal value of largest size. A coupling is the size of eQVzz/h, for the isotope's tabulated quadrupole moment Q (Stone, IAEA, INDC(NDS)-0833, 2021). A site's number counts its element's sites in the structure's order.", "The remaining notes are on the crystal's structure and ground state.", "A real form can lie above another if it is made at high pressure or temperature. DFT can also misrank two forms, as r²SCAN puts rutile above anatase, and hcp Co above bcc.", "The gap in r²SCAN+rVV10 is typically 20 to 30% too narrow, by our tests."], "caution": "The crystal's structure or ground state is in some doubt; see the notes after the results.", "values": {"sites": {"Li": {"Vzz_1e21_V_per_m2": -0.029, "asymmetry": 0.11, "isotope": "7Li", "quadrupole_coupling_size_MHz": 0.028, "highest_NQR_line_MHz": 0.014}, "Al": {"Vzz_1e21_V_per_m2": 0.162, "asymmetry": 0.54, "Vzz_axis": "towards a neighbouring S", "isotope": "27Al", "quadrupole_coupling_size_MHz": 0.575, "highest_NQR_line_MHz": 0.164}, "P": {"Vzz_1e21_V_per_m2": -0.58, "asymmetry": 0.35}, "S1": {"Vzz_1e21_V_per_m2": 17.3, "asymmetry": 0.46, "isotope": "33S", "quadrupole_coupling_size_MHz": 29.0, "highest_NQR_line_MHz": 15.0}, "S2": {"Vzz_1e21_V_per_m2": 17.6, "asymmetry": 0.36, "isotope": "33S", "quadrupole_coupling_size_MHz": 29.5, "highest_NQR_line_MHz": 15.1}, "S3": {"Vzz_1e21_V_per_m2": 18.1, "asymmetry": 0.39, "isotope": "33S", "quadrupole_coupling_size_MHz": 30.4, "highest_NQR_line_MHz": 15.6}}}, "structure": {"cell": {"a": 6.762, "b": 10.319, "c": 11.771, "beta": 94.5}, "sites": [["Li", "4e", 0, 0.1514, 0.25], ["Al", "4e", 0, 0.5162, 0.25], ["P", "8f", 0.1501, 0.1625, 0.7194], ["S", "8f", 0.1509, 0.3304, 0.6283], ["S", "8f", 0.1562, 0.3456, 0.14], ["S", "8f", 0.1946, 0.0036, 0.624]], "relaxed_in": "r²SCAN+rVV10", "starting_structure": "a calculated one from the Materials Project"}, "ground_state": {"method": "r²SCAN+rVV10", "program": "dft", "energy_above_hull_meV_per_atom": 7, "magnetic_order": "none"}, "notes_on_the_results": {"notes": ["By Löwdin's projections, Al's p orbital along the axis of Vzz holds 0.56 electrons, and the two across it 0.57 each on average. These counts move charge from anions to cations, so they compare only between sites with like neighbours, and to about 0.03 electron. In our tests an imbalance of under 0.2 electron followed the gradient poorly.", "The remaining notes are on the crystal's structure and ground state.", "The crystal lies 7 meV per atom above another structure of this formula, one from our own calculations in space group C2."]}, "run_times": {"this_property": ["r²SCAN+rVV10 single point with electric field gradients (20 atoms, 108 k-points): 12 s on 16 vCPUs (AMD EPYC).", "r²SCAN+rVV10 single point (20 atoms, 108 k-points): 14 s on 16 vCPUs (AMD EPYC).", "Together these used 6.9 vCPU-minutes."]}}